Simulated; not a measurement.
{"material": "amorphous Al₀.₉Hf₀.₁O₁.₅₅ on 4H-SiC", "family": "amorphous insulators on GaN and silicon carbide", "design": {"channel": "4H-SiC", "host": "Al", "guest": "Hf", "share": 0.1, "nitrogen": 0}, "what": "one cell of amorphous Al₀.₉Hf₀.₁O₁.₅₅", "formula": "Al42Hf5O73", "method": "Quenched from the melt with the learned potential PET-MAD, which also gave the vibrations, and relaxed with its cell in r²SCAN (our DFT code). The gap with vibrations is from one snapshot, so its difference from the gap at rest is noisy. A gap is at Γ. It passes over one filled level for every 20 anions, and up to as many empty ones that are spread over fewer than ten atoms. Our DFT code is version 0.2.0, and VASP is version 6.6.1, in our patched build r10. PET-MAD gives forces in two ways, as the gradient of its energy and by a quicker direct prediction, which needn't agree with it. This cell was quenched with the gradient, and the glasses in the method's own check against measurements with the direct forces. The optical permittivity is from r²SCAN in VASP.", "check_against_measurements": {"summary": "Barriers for holes were compared with 18 photoemission values from three groups, mostly of simple oxides on GaN. A change of insulator within one group's values was 0.63 eV off, against 1.03 eV for predicting no change, but among the metal oxides alone it was hardly better than predicting no change. Barriers for electrons failed the same check (1.6 eV off, no better than no change), and oxynitrides, the interface's own dipole and the other properties are unchecked.", "properties": {"barrier for holes": {"bar": "missed, with an error in a change of 0.63 eV, where 0.5 was allowed and predicting no change gives 1.03", "least_change_taken_as_resolved": "0.65 eV"}}, "failed": {"barrier for electrons": "an error in a change of 1.63 eV, against a bar of 0.50 and 1.60 for predicting no change"}}, "known_limit": "Against 12 measured cases on GaN and SiC, ten of this method's conduction edges were within about 0.8 eV, as often high as low. MgO's was about 3 eV too low, and that of an oxide of Al and Ti 1.5 eV too high. So a change in the barrier for electrons between insulators was no better than predicting none.", "caveats": ["By our own rule, a cell is partly crystallised if its cations' strongest Bragg peak is over half a perfect crystal's. Glassy ones have 0.15 to 0.4 of it, and some lie between.", "The hybrid's gaps of these glasses can miss those of real films by about 2 eV either way. Silica's is 9.9 eV against a measured 8.9 (Afanas'ev and Stesmans, 2000), and MgO's barriers on GaN are 2.3 eV for holes and 0.1 for electrons, against a measured 1.2 and 2.8 (Supardan and colleagues, 2019)."], "quench_ps": 13.8, "partly_crystallised": false, "density_g_cm3": 3.778, "optical_permittivity_zz": 2.839, "gap_ev": {"r2scan": 4.468, "hse06": 5.548, "dielectric_dependent_pbe0": 7.306, "dielectric_dependent_pbe0_with_vibrations": 7.082}, "cations": {"Al": {"anions_around": 4.643, "median_bond_angstrom": 1.814}, "Hf": {"anions_around": 6.0, "median_bond_angstrom": 2.095}}, "largest_force_left_ev_angstrom": 0.03, "structure_from_learned_potential": {"lattice_angstrom": [[11.252, 0.0, 0.0], [0.0, 11.252, 0.0], [0.0, 0.0, 11.252]], "sites_fractional": [["O", 0.6836, 0.7513, 0.5602], ["O", 0.6959, 0.6249, 0.3364], ["O", 0.7918, 0.0239, 0.7231], ["O", 0.537, 0.7798, 0.9296], ["O", 0.7292, 0.7369, 0.088], ["O", 0.884, 0.6071, 0.2112], ["O", 0.2987, 0.7966, 0.1056], ["Al", 0.0961, 0.1277, 0.059], ["O", 0.4011, 0.5768, 0.9779], ["O", 0.6576, 0.2975, 0.9969], ["O", 0.6339, 0.5178, 0.5584], ["O", 0.6777, 0.9987, 0.3272], ["O", 0.8429, 0.4006, 0.5884], ["O", 0.4602, 0.846, 0.692], ["Al", 0.201, 0.9212, 0.52], ["O", 0.8703, 0.612, 0.6805], ["Al", 0.6645, 0.8752, 0.4506], ["Al", 0.8429, 0.6832, 0.3471], ["Hf", 0.8571, 0.2479, 0.4932], ["Hf", 0.3337, 0.9791, 0.0588], ["O", 0.2178, 0.4571, 0.8711], ["Al", 0.8347, 0.9822, 0.3444], ["Al", 0.5106, 0.2471, 0.0089], ["Al", 0.7054, 0.3512, 0.1392], ["Al", 0.875, 0.034, 0.8686], ["Hf", 0.2411, 0.2843, 0.9243], ["Al", 0.0067, 0.3507, 0.1062], ["O", 0.9762, 0.4124, 0.8121], ["O", 0.9566, 0.1936, 0.6527], ["Al", 0.1031, 0.1819, 0.5853], ["Al", 0.3135, 0.68, 0.4714], ["Al", 0.8604, 0.5232, 0.8103], ["O", 0.2408, 0.3429, 0.3436], ["O", 0.0427, 0.2761, 0.4659], ["Hf", 0.2197, 0.4176, 0.5412], ["Hf", 0.5486, 0.0932, 0.2421], ["Al", 0.9324, 0.001, 0.6295], ["O", 0.3287, 0.4819, 0.6656], ["O", 0.4508, 0.9364, 0.2041], ["O", 0.5484, 0.7921, 0.3891], ["Al", 0.7322, 0.2794, 0.8652], ["O", 0.4492, 0.6122, 0.5046], ["Al", 0.9368, 0.5212, 0.57], ["O", 0.0353, 0.2112, 0.1847], ["O", 0.3246, 0.745, 0.331], ["Al", 0.6897, 0.3904, 0.6331], ["O", 0.0667, 0.4912, 0.057], ["O", 0.4164, 0.2681, 0.8788], ["O", 0.1751, 0.01, 0.1428], ["Al", 0.4568, 0.7895, 0.262], ["Al", 0.9894, 0.2557, 0.8007], ["O", 0.0079, 0.0048, 0.7825], ["Al", 0.1565, 0.0473, 0.7986], ["Al", 0.2019, 0.775, 0.2359], ["O", 0.0871, 0.0264, 0.5564], ["O", 0.2225, 0.5576, 0.4299], ["O", 0.2457, 0.9641, 0.7047], ["O", 0.0091, 0.7916, 0.0912], ["Al", 0.9243, 0.917, 0.0782], ["O", 0.2548, 0.2325, 0.5505], ["O", 0.9793, 0.0411, 0.0028], ["Al", 0.6636, 0.0955, 0.6615], ["Al", 0.1007, 0.2671, 0.3195], ["O", 0.1686, 0.1219, 0.3497], ["O", 0.4108, 0.191, 0.3124], ["O", 0.4759, 0.1059, 0.0657], ["O", 0.7386, 0.4203, 0.7939], ["Al", 0.3053, 0.1473, 0.4243], ["Al", 0.3452, 0.5532, 0.8217], ["O", 0.9415, 0.9829, 0.2323], ["O", 0.652, 0.2242, 0.212], ["O", 0.506, 0.6687, 0.1758], ["O", 0.8573, 0.3872, 0.1325], ["O", 0.4565, 0.3517, 0.1079], ["Al", 0.3419, 0.323, 0.215], ["O", 0.9205, 0.5721, 0.4246], ["O", 0.1451, 0.8782, 0.3543], ["Al", 0.6969, 0.8033, 0.9553], ["O", 0.7996, 0.9259, 0.9682], ["Al", 0.4935, 0.2386, 0.7452], ["O", 0.1254, 0.6422, 0.2183], ["O", 0.2486, 0.2608, 0.0985], ["Al", 0.6032, 0.647, 0.4665], ["O", 0.0788, 0.4752, 0.6097], ["O", 0.6997, 0.2308, 0.5826], ["O", 0.813, 0.8313, 0.3803], ["Al", 0.4559, 0.9766, 0.5979], ["O", 0.493, 0.6032, 0.7565], ["Al", 0.0679, 0.5037, 0.9023], ["O", 0.8248, 0.3444, 0.3537], ["O", 0.1463, 0.2083, 0.7601], ["Al", 0.1908, 0.5115, 0.279], ["O", 0.3425, 0.8924, 0.909], ["Al", 0.3775, 0.7395, 0.9705], ["O", 0.8612, 0.1969, 0.8729], ["O", 0.3297, 0.488, 0.2083], ["O", 0.3419, 0.0022, 0.4858], ["O", 0.6302, 0.1834, 0.7997], ["O", 0.9119, 0.8485, 0.6133], ["O", 0.9456, 0.6076, 0.9169], ["O", 0.4757, 0.1121, 0.6653], ["Al", 0.8044, 0.7558, 0.6642], ["Al", 0.5553, 0.7456, 0.7734], ["Al", 0.4592, 0.5188, 0.1164], ["Al", 0.8986, 0.4638, 0.2892], ["O", 0.7133, 0.7588, 0.798], ["Al", 0.3088, 0.8288, 0.7447], ["O", 0.0515, 0.4182, 0.2662], ["O", 0.2175, 0.0926, 0.9403], ["Al", 0.4865, 0.5135, 0.6268], ["O", 0.0596, 0.2689, 0.9681], ["O", 0.61, 0.9821, 0.5544], ["O", 0.53, 0.3674, 0.6725], ["Al", 0.6629, 0.6347, 0.1801], ["Al", 0.0001, 0.6373, 0.1039], ["O", 0.2861, 0.6989, 0.8303], ["O", 0.2558, 0.7815, 0.5768], ["Al", 0.0957, 0.0044, 0.2782], ["O", 0.8692, 0.0637, 0.472], ["O", 0.6274, 0.4889, 0.1397]]}, "structure_after_r2scan": {"lattice_angstrom": [[11.308, -0.021, -0.379], [-0.021, 11.311, -0.121], [-0.379, -0.121, 10.988]], "sites_fractional": [["O", 0.6866, 0.7513, 0.5569], ["O", 0.6966, 0.6238, 0.3335], ["O", 0.7916, 0.0285, 0.7186], ["O", 0.5412, 0.7812, 0.9307], ["O", 0.7269, 0.7298, 0.0932], ["O", 0.8946, 0.611, 0.2085], ["O", 0.3017, 0.7938, 0.1047], ["Al", 0.1068, 0.1328, 0.0651], ["O", 0.4043, 0.5749, 0.9747], ["O", 0.662, 0.2986, 0.0024], ["O", 0.6303, 0.5158, 0.5534], ["O", 0.6791, 0.9983, 0.3135], ["O", 0.8385, 0.4037, 0.5791], ["O", 0.4619, 0.8491, 0.6909], ["Al", 0.1949, 0.9219, 0.5273], ["O", 0.8719, 0.614, 0.6879], ["Al", 0.6664, 0.8705, 0.4436], ["Al", 0.8427, 0.6835, 0.3425], ["Hf", 0.852, 0.2531, 0.4823], ["Hf", 0.3284, 0.976, 0.0601], ["O", 0.2278, 0.4496, 0.8733], ["Al", 0.8339, 0.979, 0.339], ["Al", 0.5223, 0.2406, 0.0273], ["Al", 0.7121, 0.3523, 0.1598], ["Al", 0.8788, 0.0387, 0.8693], ["Hf", 0.2639, 0.2839, 0.9445], ["Al", 0.0039, 0.3478, 0.099], ["O", 0.979, 0.4137, 0.8134], ["O", 0.9529, 0.2013, 0.648], ["Al", 0.1005, 0.185, 0.5882], ["Al", 0.3096, 0.6829, 0.47], ["Al", 0.8666, 0.5244, 0.8172], ["O", 0.2389, 0.3464, 0.3502], ["O", 0.0374, 0.2806, 0.4636], ["Hf", 0.2107, 0.4187, 0.5413], ["Hf", 0.5386, 0.0915, 0.2523], ["Al", 0.9289, 0.005, 0.6267], ["O", 0.3327, 0.481, 0.6633], ["O", 0.4405, 0.9403, 0.2166], ["O", 0.5467, 0.7876, 0.3799], ["Al", 0.738, 0.2853, 0.8729], ["O", 0.4483, 0.6175, 0.5027], ["Al", 0.9351, 0.524, 0.5749], ["O", 0.0259, 0.2121, 0.182], ["O", 0.3137, 0.7499, 0.3297], ["Al", 0.6882, 0.3892, 0.6289], ["O", 0.0791, 0.4798, 0.0617], ["O", 0.4233, 0.249, 0.8762], ["O", 0.1748, 0.0037, 0.1501], ["Al", 0.4387, 0.7873, 0.2553], ["Al", 0.9948, 0.2556, 0.8047], ["O", 0.0078, 0.0159, 0.7821], ["Al", 0.158, 0.0513, 0.7969], ["Al", 0.185, 0.7808, 0.2252], ["O", 0.0806, 0.0301, 0.5542], ["O", 0.2185, 0.5586, 0.4332], ["O", 0.239, 0.9615, 0.7045], ["O", 0.03, 0.7958, 0.1076], ["Al", 0.9387, 0.9188, 0.0792], ["O", 0.2525, 0.2352, 0.5586], ["O", 0.9883, 0.0408, 0.0041], ["Al", 0.6645, 0.1019, 0.6511], ["Al", 0.0995, 0.2683, 0.3193], ["O", 0.1671, 0.1269, 0.3547], ["O", 0.409, 0.1937, 0.3285], ["O", 0.4708, 0.0994, 0.0704], ["O", 0.7447, 0.4226, 0.7954], ["Al", 0.306, 0.1468, 0.4377], ["Al", 0.3488, 0.5513, 0.8169], ["O", 0.9408, 0.9852, 0.2332], ["O", 0.6149, 0.2352, 0.2002], ["O", 0.4955, 0.6681, 0.1697], ["O", 0.8575, 0.3942, 0.1169], ["O", 0.4209, 0.3456, 0.0818], ["Al", 0.3403, 0.317, 0.2276], ["O", 0.918, 0.5715, 0.4257], ["O", 0.1366, 0.8777, 0.3599], ["Al", 0.7007, 0.8031, 0.9602], ["O", 0.8086, 0.9217, 0.9705], ["Al", 0.4962, 0.238, 0.7413], ["O", 0.1337, 0.6359, 0.2125], ["O", 0.2395, 0.2401, 0.1206], ["Al", 0.6008, 0.6459, 0.4612], ["O", 0.0785, 0.4811, 0.6163], ["O", 0.698, 0.2327, 0.5656], ["O", 0.8122, 0.8313, 0.3765], ["Al", 0.462, 0.972, 0.5907], ["O", 0.4979, 0.603, 0.7567], ["Al", 0.0828, 0.4968, 0.9059], ["O", 0.8066, 0.35, 0.326], ["O", 0.1487, 0.2085, 0.7596], ["Al", 0.1939, 0.5076, 0.2779], ["O", 0.3462, 0.89, 0.908], ["Al", 0.3854, 0.7377, 0.9711], ["O", 0.8668, 0.2019, 0.8773], ["O", 0.3375, 0.4803, 0.2201], ["O", 0.3348, 0.9986, 0.4882], ["O", 0.6404, 0.1914, 0.7897], ["O", 0.91, 0.8511, 0.6193], ["O", 0.9616, 0.6084, 0.929], ["O", 0.484, 0.1134, 0.6498], ["Al", 0.8065, 0.7579, 0.6694], ["Al", 0.5563, 0.7457, 0.7724], ["Al", 0.4506, 0.5115, 0.1159], ["Al", 0.9025, 0.4687, 0.2832], ["O", 0.7147, 0.7594, 0.8003], ["Al", 0.3102, 0.8292, 0.7428], ["O", 0.05, 0.4186, 0.2707], ["O", 0.2224, 0.0925, 0.9454], ["Al", 0.4874, 0.5132, 0.6226], ["O", 0.0722, 0.2673, 0.9659], ["O", 0.6096, 0.9815, 0.541], ["O", 0.5306, 0.366, 0.6665], ["Al", 0.6487, 0.6332, 0.1765], ["Al", 0.0057, 0.6349, 0.1003], ["O", 0.2919, 0.6968, 0.8236], ["O", 0.2534, 0.7811, 0.5782], ["Al", 0.0958, 0.0051, 0.2842], ["O", 0.8626, 0.0678, 0.4693], ["O", 0.6137, 0.4814, 0.1466]]}, "run_times": ["r²SCAN and HSE06 on the channel's crystal in our DFT code (8 atoms): 8 s on 16 vCPUs (Intel Xeon).", "melt and quench of the insulator on the channel with PET-MAD, 10 runs (292 atoms): 926 to 2,354 s each on 16 vCPUs (AMD EPYC, Intel Xeon).", "r²SCAN relaxation of the stack in our DFT code, 10 runs (388 atoms): 175 to 316 s each on 16 vCPUs (AMD EPYC, Intel Xeon).", "melt, quench and vibrations of the glass with PET-MAD, on its energy's gradient, 6 runs (120 atoms): 5,559 to 5,728 s each on 4 vCPUs (AMD EPYC).", "r²SCAN relaxation of the glass in our DFT code, 6 runs (120 atoms): 136 to 316 s each on 16 vCPUs (AMD EPYC, Intel Xeon).", "levels of the glass in our DFT code, once with HSE06 and twice with dielectric-dependent PBE0, 6 runs (120 atoms): 265 to 451 s each on 16 vCPUs (AMD EPYC, Intel Xeon)."]}